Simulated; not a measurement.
{"formula": "K3AmSb2O6", "space_group": "P-3m1", "property": "refractive index and optical absorption", "method": {"name": "r²SCAN by independent particles, moved to HSE06's gap, without excitons, local fields, phonons or spin–orbit coupling", "program": "dft", "known_error": "In our test on PbTe, whose gap spin–orbit coupling nearly closes, this method falsely made it a solar cell of 28% efficiency."}, "notes": ["Spin–orbit coupling, which is left out, splits a partly filled f shell, and may change the gap and this spectrum markedly.", "The onsets share the error of HSE06's gap. We have no test on such magnets, and in our tests on four magnetic dioxides of actinides HSE06 missed the measured gap by 0.3 eV on average.", "The remaining notes are on the crystal's structure and ground state.", "Nearly all the compounds of Am from which the hull is built are copies of like elements' compounds, so a missing competing phase is likelier than usual.", "A partly filled 5f shell has several states in r²SCAN, and a calculation can end in one that is up to 0.1 eV per atom above the lowest, with another gap and another ranking of the magnetic orders. In our tests against measurement, r²SCAN bound trivalent americium too weakly, by about 0.8 eV for each Am atom, and tetravalent by 0.4. So it can make americium divalent where it really isn't.", "The ground state's moments on americium are the spins alone, without the orbital moments that spin–orbit coupling brings. In trivalent americium, the usual kind, the orbital moment cancels the spin, so americium may really have no moment.", "r²SCAN puts the filled 5f levels of americium too high and the empty ones too low, so the real gap may be much wider than r²SCAN's, as it was by 1.5 to 2 eV in our tests of three dioxides.", "The ground state's two gaps alone don't show whether spin–orbit coupling has inverted the bands.", "With spin–orbit coupling a gap in r²SCAN is usually too narrow, unless the bands are inverted, so it needn't be nearer the real one than the gap without.", "r²SCAN can choose the wrong magnetic order, or give one to a crystal that really has none."], "caution": "Some of these results are doubtful; see the notes after them.", "values": {"refractive_index_at_long_wavelengths": 1.84, "electronic_permittivity": 3.37, "refractive_index_at_589_nm": 1.89, "refractive_index_at_589_nm_by_polarisation": {"across c": 1.92, "along c": 1.83}, "birefringence_at_long_wavelengths": 0.074, "birefringence_at_589_nm": 0.096, "abbe_number": 15, "onset_of_direct_absorption_at_1_per_μm_eV": 3.02, "onset_above_band_gap_eV": 0.24, "onset_of_direct_absorption_at_10_per_μm_eV": 3.07, "direct_absorption_at_589_nm_per_μm": 0, "efficiency_of_an_ideal_solar_cell_0.5_μm_thick_by_direct_absorption_percent": 2.0}, "structure": {"cell": {"a": 6.162, "c": 7.125}, "sites": [["K", "1a", 0, 0, 0], ["K", "2d", "1/3", "2/3", 0.3573], ["Am", "1b", 0, 0, 0.5], ["Sb", "2d", "1/3", "2/3", 0.8288], ["O", "6i", 0.1754, 0.8246, 0.6953]], "relaxed_in": "r²SCAN", "starting_structure": "a guess, made by putting other elements into another crystal's structure, with its cell estimated from like compounds, by learned potentials and a fit to DFT's volumes"}, "ground_state": {"method": "r²SCAN", "program": "dft", "energy_above_hull_meV_per_atom": 0, "magnetic_order": "ferromagnetic", "kind_of_order_is_decided_in_this_method": false}, "notes_on_the_results": {"notes": ["Spin–orbit coupling takes much of r²SCAN's gap, so this spectrum, which lacks it, may be far from the real one.", "Every transition is moved up by 2.36 eV, which makes the least direct gap 3.02 eV, as in HSE06. The band gap in HSE06 is 2.78 eV, and without phonons nothing is absorbed between the two.", "The transition across r²SCAN's least direct gap, at H, is weak: its Kane energy 2|p|²/m is 0.04 eV, as a mean over polarisations (0.05 across c and 0.00 along c). That is summed over the 2 transitions within about 0.03 eV of the lowest. No transition at that point up to 3.0 eV higher has a mean Kane energy of 1 eV. But absorption is strong just above that gap, so the transition across the least direct gap doesn't describe the edge.", "The polarisations' onsets lie close together: their spread, from where one reaches 1 per μm to where all do, is 0.01 eV.", "Up to 10 eV, the mean ε₂, smoothed by 0.1 eV, has 6 peaks, of which the lowest in energy and the most prominent are 1.4 at 3.1 eV, 1.8 at 4.4 eV, 3.5 at 6.5 eV and 4.2 at 9.3 eV.", "Sunlight (AM1.5G) offers 3.3 mA/cm² above the band gap of 2.78 eV, of which a film 500 nm thick on a mirror, with no reflection at its front, absorbs 0.9 by direct transitions. With only the radiative loss of a perfect absorber with that gap, a film's efficiency would be 2.0%. That is as uncertain as the absorption near the edge.", "The shift exceeds the gap that it corrects, so the strength of the absorption near the edge is uncertain. Where that absorption is strong, the index is uncertain too, even at long wavelengths. In a magnet one shift for all transitions is crude, and those within an ion's own shell, which colour many such crystals, are missing. With Am, spin–orbit coupling could lower the edge by anything from almost nothing to about 1.2 eV, and no value from this spectrum is corrected for that. If p, d or f levels of Am and Sb form a band edge, spin–orbit coupling mixes them, which can brighten a weak or forbidden transition, though not one that parity forbids. r²SCAN misplaces the f levels of Am, so the transitions from or to them are unreliable.", "The remaining notes are on the crystal's structure and ground state.", "The magnetic order is undecided, since the lowest states are too close to rank with confidence.", "The gap depends on the order: in r²SCAN and on the same k-points, another state, with opposed spins and no net moment, has a gap that is 0.09 eV wider."]}, "run_times": {"this_property": ["HSE06 single point with band energies, 2 runs (12 atoms, 36 k-points, bands at 4 k-points, spin-polarised): 51 s to 5.1 min each on 16 vCPUs.", "PBEsol+U single point, 2 runs (12 atoms, 18 k-points, spin-polarised): 10 to 13 s each on 4 vCPUs (Intel Xeon).", "PBEsol+U search for the lowest filling of the orbitals (12 atoms, 18 k-points, spin-polarised, light settings): 32 s on 4 vCPUs (Intel Xeon).", "r²SCAN single point with independent-particle optics, 2 runs (12 atoms, 6×6×6 k-mesh, spin-polarised): 1.7 min (1 k-point for the optics, 30 empty bands) and 22 min (58 empty bands, k·p interpolation between the k-points) on 4 vCPUs (Intel Xeon).", "Together these used 3.2 vCPU-hours."]}}